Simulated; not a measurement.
{"formula": "SrAg2Ta2O7", "space_group": "Immm", "property": "band gap", "method": {"name": "HSE06, without phonons or spin–orbit coupling, but for the values that name the coupling", "program": "dft", "known_error": "In our tests on 25 oxides of early transition metals to which it gave 2 to 4 eV, HSE06 missed the measured gap, mostly an edge of absorption, by 0.4 eV on average, and was usually too wide."}, "notes": ["HSE06's band edges were sought on its k-mesh, at points where the ground state's bands lie at or near their edges, and where its own levels pointed to a narrower gap. So a place that symmetry doesn't fix is usually taken from those bands, and is only rough.", "The change that spin–orbit coupling makes to the gap is from HSE06 made self-consistent with it.", "Coordinates of k are in the reciprocal axes of the conventional cell."], "values": {"band_gap_eV": 2.64, "gap_type": "indirect", "valence_top_at": "near k = (0, 0.28, 1)", "conduction_bottom_at": "Γ", "least_direct_gap_eV": 2.81, "least_direct_gap_at": "Γ", "band_gap_with_spin_orbit_eV": 2.61, "least_direct_gap_with_spin_orbit_eV": 2.76}, "structure": {"cell": {"a": 3.959, "b": 3.968, "c": 21.188}, "sites": [["Ag", "4i", 0, 0, 0.2464], ["Sr", "2b", 0, 0.5, 0.5], ["Ta", "4j", 0.5, 0, 0.4023], ["O", "2d", 0.5, 0, 0.5], ["O", "4i", 0, 0, 0.0884], ["O", "4i", 0, 0, 0.4119], ["O", "4j", 0.5, 0, 0.3127]], "relaxed_in": "r²SCAN", "starting_structure": "a calculated one from the Alexandria database"}, "ground_state": {"method": "r²SCAN", "program": "dft", "energy_above_hull_meV_per_atom": 56, "band_gap_eV": 1.45, "band_gap_with_spin_orbit_eV": 1.42, "magnetic_order": "none"}, "run_times": {"this_property": ["HSE06 single point with band energies, 2 runs (12 atoms): 9 s (25 k-points, bands at 1 k-point) and 32 s (147 k-points, bands at 7 k-points) on 16 vCPUs (AMD EPYC).", "HSE06+SOC single point with band energies (12 atoms, 25 k-points, bands at 1 k-point): 34 s on 16 vCPUs (AMD EPYC).", "Together these used 20 vCPU-minutes."]}}